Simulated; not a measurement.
{"material": "I4₁/amd YSi₂(001) on Pm-3m TiRe(100)", "family": "joints between two conductors", "design": {"substrate": "TiRe", "film": "YSi2", "fit": 1}, "method": "One abrupt interface between two stoichiometric slabs in vacuum, at 0 K, with the film strained to the substrate. Indices are on the axes of each space group's standard setting. Each crystal was relaxed beforehand in r²SCAN+rVV10 in VASP. The learned potential PET-MAD ranked its faces and endings, and with D3 chose the arrangement, and but for magnetic metals and some other magnets set the film's thinning and inner displacements and each slab's far face, which DFT holds as they are. r²SCAN+rVV10 in our DFT code (PAW, 480 eV, dipole correction) relaxed up to 6 Å on each side of the interface, and the same atoms of each slab alone, for up to three pairs of endings. The values are those of the pair with the highest work of separation less the cost of its two cuts, which is the potential's less what the bare slabs gain in DFT.", "check_against_measurements": {"summary": "The works were compared with published values for 30 pairs. The 6 pairs of solid elements, whose values rest on estimated surface energies, were 0.27 J/m² off (root mean square), but the 24 of a metal on a carbide, nitride or boride, mostly measured as liquid drops and then raised by 28% (the median by which the solid metals' calculated surface energies exceed their liquids' measured surface tensions), were 1.3 J/m² too high on average, and their differences hardly beat predicting none (1.15 against 1.26 J/m²). The work functions of 41 faces, nearly all of elements, were 0.31 eV off, and 0.11 eV too low on average. Works between other compounds, and the distance, are unchecked. About a fifth of the library was added after this comparison: most of its magnets, ordered alloys and semimetals, every crystal of over 24 atoms, and those with Pr, Nd or a noble gas.", "properties": {"work of separation": {"bar": "missed, with an error in a change of 1.18 J/m², against a bar of 0.45 and 1.44 for predicting no change", "least_change_taken_as_resolved": "1.45 J/m²"}, "contact potential": {"bar": "missed, with an error in a change of 0.41 eV, against a bar of 0.30 and 0.82 for predicting no change", "least_change_taken_as_resolved": "0.45 eV"}}}, "warnings": ["Nothing tests how far the two crystals would react in time, or whether this interface could be grown. Other faces, endings or oxygen contents can give very different values."], "caution": "Some of these results are doubtful; see the notes after them.", "substrate": {"formula": "TiRe", "space_group": "Pm-3m", "lattice_lengths_A": [3.097, 3.097, 3.097], "face": "(100)", "cells_in_the_ending": 1, "outer_planes_before_relaxing": "Re, Ti at 1.5 Å", "on_the_relaxed_bare_face": "each element's outermost atom lies at a depth of 0.0 Å for Re and 1.3 Å for Ti", "bare_work_function_eV": 4.7}, "film": {"formula": "YSi2", "space_group": "I4_1/amd", "lattice_lengths_A": [3.953, 3.953, 14.593], "face": "(001)", "cells_in_the_ending": 1, "outer_planes_before_relaxing": "Si, Y at 1.2 Å, Si at 2.4 Å", "on_the_relaxed_bare_face": "each element's outermost atom lies at a depth of 0.0 Å for Si and 1.1 Å for Y", "note": "The lattice lengths are the unstrained crystal's, and the bare levels the strained film's.", "bare_work_function_eV": 4.52}, "fit": "5 cells of YSi₂(001) on 8 of TiRe(100), with [120] along [011], in 76.7 Å² and 124 atoms; the film is strained by −0.9% and −0.9% in the plane and +1.4% along its normal", "values": {"work_of_separation_J_per_m2": 5.28, "shortest_distance_across_A": 2.4, "contact_potential_eV": -0.17}, "standard_errors": {}, "definitions": {"work_of_separation_J_per_m2": "The energy to part the interface into two relaxed slabs, with the film still strained.", "shortest_distance_across_A": "The shortest distance between an atom of the substrate and one of the film.", "contact_potential_eV": "The film's work function less the substrate's, on the bare faces that join."}, "search": ["the learned potential PET-MAD, with D3's dispersion, relaxed 32 placings of 2 pairs of endings, and has a work of separation of 5.34 J/m² for this one", "TiRe ends, before relaxing and in one cell of its face, in Re, Ti at 1.5 Å", "YSi₂ ends, before relaxing and in one cell of its face, in Si, Y at 1.2 Å, Si at 2.4 Å"], "other_endings": [], "bonding": "shortest distance across 2.40 Å (Si–Re, the film's atom first); contacts within 1.17 times their covalent radii and 0.7 Å of both atoms' shortest: Si–Re 28.7 per nm² at 2.40–2.62 Å, Si–Ti 6.5 per nm² at 2.58–2.83 Å, Y–Re 2.6 per nm² at 3.10–3.11 Å", "structure": {"cell_A": [[6.194, 6.194, 0.0], [-6.194, 6.194, 0.0], [0.0, 0.0, 40.32]], "symbols": "Ti Re Ti Re Ti Re Ti Re Ti Re Ti Re Ti Re Ti Re Ti Re Ti Re Ti Re Ti Re Ti Re Ti Re Ti Re Ti Re Ti Re Ti Re Ti Re Ti Re Ti Re Ti Re Ti Re Ti Re Ti Re Ti Re Ti Re Ti Re Ti Re Ti Re Ti Re Ti Re Si Y Si Si Y Si Si Y Si Si Y Si Si Y Si Si Y Si Si Y Si Si Y Si Si Y Si Si Y Si Si Y Si Si Y Si Si Y Si Si Y Si Si Y Si Si Y Si Si Y Si Si Y Si Si Y Si Si Y Si", "substrate_atoms": 64, "positions_from_the_learned_potential_A": [[-3.09, 3.1, 7.43], [-1.55, 4.65, 8.79], [-3.09, 3.1, 10.43], [-1.55, 4.65, 11.96], [-3.09, 3.1, 13.51], [-1.54, 4.65, 15.08], [-3.09, 3.12, 16.58], [-1.47, 4.91, 18.26], [-3.09, 6.19, 7.43], [-1.55, 7.74, 8.79], [-3.09, 6.2, 10.43], [-1.55, 7.74, 11.96], [-3.1, 6.19, 13.51], [-1.55, 7.71, 15.09], [-3.17, 6.16, 16.6], [-1.52, 7.45, 18.11], [-6.19, 6.19, 7.43], [-4.65, 7.74, 8.79], [0.0, 0.0, 10.43], [-4.64, 7.74, 11.96], [6.19, 6.2, 13.51], [1.53, 1.55, 15.06], [6.18, 6.19, 16.57], [1.43, 1.57, 18.19], [0.0, 3.1, 7.43], [1.55, 4.65, 8.79], [0.0, 3.1, 10.43], [1.55, 4.65, 11.96], [-0.0, 3.1, 13.51], [1.55, 4.64, 15.05], [0.01, 3.12, 16.65], [1.64, 4.64, 18.22], [0.0, 6.19, 7.43], [1.55, 7.74, 8.79], [0.0, 6.2, 10.43], [1.55, 7.74, 11.96], [0.0, 6.19, 13.51], [1.56, 7.75, 15.05], [0.1, 6.17, 16.58], [1.55, 7.79, 18.18], [0.0, 9.29, 7.43], [1.55, 10.84, 8.79], [0.0, 9.29, 10.43], [-4.64, 4.65, 11.96], [-0.0, 9.29, 13.5], [1.54, 10.83, 15.06], [0.02, 9.29, 16.55], [1.51, 10.83, 18.24], [-3.09, 9.29, 7.43], [-1.55, 10.84, 8.79], [3.1, 3.1, 10.43], [-1.55, 10.84, 11.96], [-3.1, 9.28, 13.5], [-1.55, 10.83, 15.06], [3.07, 3.08, 16.53], [4.64, 4.65, 18.19], [3.1, 6.19, 7.43], [4.65, 7.74, 8.79], [3.1, 6.2, 10.43], [-1.55, 1.55, 11.96], [3.1, 6.2, 13.5], [-1.54, 1.57, 15.07], [3.11, 6.22, 16.56], [4.64, 7.74, 18.17], [0.88, 1.39, 32.89], [-2.83, 8.83, 31.78], [0.88, 1.4, 30.6], [-3.45, 6.97, 29.33], [1.51, 3.25, 28.13], [-3.45, 6.97, 27.0], [-2.83, 8.83, 25.72], [0.85, 1.41, 24.62], [-2.96, 8.74, 23.35], [1.21, 3.21, 20.13], [-3.4, 6.68, 20.61], [-2.97, 3.22, 19.23], [-1.6, 6.35, 32.89], [0.88, 7.59, 31.78], [-1.59, 6.35, 30.6], [0.26, 5.73, 29.33], [-0.97, 8.21, 28.13], [0.27, 5.73, 27.0], [0.88, 7.59, 25.72], [-1.59, 6.34, 24.64], [0.87, 7.47, 23.39], [-1.03, 8.1, 22.14], [0.24, 5.97, 20.52], [-2.93, 9.09, 19.13], [-0.36, 10.07, 32.89], [-4.07, 5.11, 31.78], [-0.35, 10.07, 30.6], [1.5, 9.44, 29.33], [0.27, 11.92, 28.13], [1.51, 9.44, 27.0], [-4.07, 5.11, 25.72], [-0.35, 10.04, 24.56], [-4.06, 5.23, 23.39], [0.27, 12.03, 22.0], [1.53, 9.45, 21.45], [3.08, 6.31, 19.32], [3.36, 8.83, 32.89], [-0.36, 3.87, 31.78], [3.36, 8.83, 30.6], [-0.97, 2.01, 29.33], [-2.21, 4.49, 28.13], [-0.97, 2.01, 27.0], [-0.35, 3.87, 25.72], [3.36, 8.85, 24.57], [-0.19, 3.91, 23.33], [-2.13, 4.58, 22.19], [-1.08, 2.11, 21.17], [-0.02, 12.35, 19.37], [2.12, 5.11, 32.89], [4.6, 6.35, 31.78], [2.12, 5.11, 30.6], [3.98, 4.49, 29.33], [2.75, 6.97, 28.13], [3.98, 4.49, 27.0], [4.6, 6.35, 25.72], [2.15, 5.08, 24.62], [4.59, 6.36, 23.38], [2.7, 6.86, 22.0], [3.99, 4.39, 21.32], [-0.14, 9.17, 19.26]], "relaxed_positions_A": [[-3.09, 3.1, 7.43], [-1.55, 4.65, 8.79], [-3.09, 3.1, 10.43], [-1.55, 4.65, 11.96], [-3.09, 3.1, 13.52], [-1.53, 4.65, 15.08], [-3.08, 3.12, 16.6], [-1.38, 4.91, 18.27], [-3.09, 6.19, 7.43], [-1.55, 7.74, 8.79], [-3.09, 6.2, 10.43], [-1.55, 7.74, 11.96], [-3.1, 6.19, 13.52], [-1.55, 7.71, 15.08], [-3.16, 6.16, 16.57], [-1.56, 7.37, 18.18], [-6.19, 6.19, 7.43], [-4.65, 7.74, 8.79], [0.0, 0.0, 10.43], [-4.64, 7.74, 11.96], [6.19, 6.19, 13.52], [1.54, 1.55, 15.07], [6.19, 6.18, 16.57], [1.45, 1.56, 18.2], [0.0, 3.1, 7.43], [1.55, 4.65, 8.79], [0.0, 3.1, 10.43], [1.55, 4.65, 11.96], [-0.0, 3.09, 13.53], [1.56, 4.63, 15.06], [0.0, 3.1, 16.64], [1.6, 4.66, 18.23], [0.0, 6.19, 7.43], [1.55, 7.74, 8.79], [0.0, 6.2, 10.43], [1.55, 7.74, 11.96], [0.0, 6.19, 13.51], [1.56, 7.75, 15.05], [0.08, 6.17, 16.55], [1.51, 7.8, 18.18], [0.0, 9.29, 7.43], [1.55, 10.84, 8.79], [0.0, 9.29, 10.43], [-4.64, 4.65, 11.96], [-0.01, 9.28, 13.52], [1.55, 10.83, 15.06], [0.0, 9.28, 16.58], [1.53, 10.83, 18.22], [-3.09, 9.29, 7.43], [-1.55, 10.84, 8.79], [3.1, 3.1, 10.43], [-1.55, 10.84, 11.96], [-3.09, 9.28, 13.51], [-1.55, 10.83, 15.07], [3.09, 3.08, 16.56], [4.65, 4.68, 18.21], [3.1, 6.19, 7.43], [4.65, 7.74, 8.79], [3.1, 6.2, 10.43], [-1.55, 1.55, 11.96], [3.1, 6.19, 13.52], [-1.55, 1.56, 15.08], [3.11, 6.21, 16.58], [4.67, 7.71, 18.16], [0.84, 1.44, 32.93], [-2.87, 8.88, 31.83], [0.85, 1.44, 30.64], [-3.49, 7.01, 29.37], [1.47, 3.3, 28.17], [-3.48, 7.02, 27.05], [-2.87, 8.87, 25.76], [0.84, 1.44, 24.66], [-2.98, 8.81, 23.39], [1.21, 3.24, 20.16], [-3.4, 6.85, 20.85], [-2.94, 3.22, 19.22], [-1.64, 6.4, 32.93], [0.85, 7.64, 31.83], [-1.63, 6.4, 30.64], [0.23, 5.78, 29.37], [-1.01, 8.25, 28.17], [0.23, 5.78, 27.05], [0.85, 7.63, 25.76], [-1.62, 6.39, 24.69], [0.86, 7.55, 23.44], [-1.02, 8.19, 22.23], [0.22, 5.96, 20.72], [-2.94, 9.12, 19.13], [-0.4, 10.11, 32.93], [-4.11, 5.16, 31.83], [-0.39, 10.12, 30.64], [1.47, 9.49, 29.37], [0.23, 11.97, 28.17], [1.47, 9.49, 27.05], [-4.11, 5.16, 25.76], [-0.39, 10.11, 24.65], [-4.09, 5.24, 23.44], [0.26, 12.05, 22.05], [1.5, 9.5, 21.45], [3.04, 6.33, 19.32], [3.32, 8.87, 32.93], [-0.39, 3.92, 31.83], [3.33, 8.88, 30.64], [-1.01, 2.06, 29.37], [-2.25, 4.54, 28.17], [-1.01, 2.06, 27.05], [-0.39, 3.92, 25.76], [3.33, 8.88, 24.64], [-0.22, 3.95, 23.35], [-2.18, 4.6, 22.23], [-1.08, 2.1, 21.22], [0.04, 12.35, 19.4], [2.08, 5.16, 32.93], [4.56, 6.4, 31.83], [2.09, 5.16, 30.64], [3.95, 4.54, 29.37], [2.71, 7.01, 28.17], [3.95, 4.54, 27.05], [4.56, 6.4, 25.76], [2.1, 5.15, 24.67], [4.56, 6.4, 23.42], [2.68, 6.94, 22.03], [3.96, 4.48, 21.34], [-0.18, 9.15, 19.27]], "largest_force_eV_per_A": 0.025}, "notes_on_the_results": {"warnings": ["The joined cell has rearranged, moving an atom of Si in YSi₂ by 1.9 Å, and another search could end elsewhere.", "The crystals have begun to react or mix, and the values include that. These atoms have lost at least half of their shortest bonds to their own crystal, and are bonded to the other: 1 Si of YSi₂ (from Si to Re)."]}, "run_times": ["structure search with the learned potential PET-MAD and D3 (124 atoms): 371 s on 16 vCPUs (AMD EPYC).", "r²SCAN+rVV10 relaxation of a slab in our DFT code, 3 runs (60 to 124 atoms): 63 to 418 s each on 16 vCPUs (AMD EPYC).", "r²SCAN+rVV10 single point of a slab in our DFT code, 3 runs (60 to 124 atoms): 48 to 196 s each on 16 vCPUs (AMD EPYC)."]}